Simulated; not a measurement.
{"formula": "C16H11AgF2N3O2P", "space_group": "P-1", "property": "band gap under pressure", "method": {"name": "r²SCAN+rVV10, from cells of slightly less and more volume with the shape and atoms relaxed, at 0 K", "program": "dft", "known_error": "In our tests of r²SCAN on nine mostly stiff crystals without moments, the gap's dE/d ln V was on average 1.0 eV from the measured one and its dE/dP 7 meV per GPa, though a soft crystal's error per GPa can be many times that."}, "notes": ["Its molecules, chains or layers are only weakly bound to one another, so the modulus, and any slope per GPa, is rough.", "The remaining notes are on the crystal's structure and ground state.", "r²SCAN+rVV10 puts Cu's and Ag's filled d levels too high, so such a compound's gap is typically 0.6 to 1.1 eV too narrow, and can close."], "caution": "Some of these results are doubtful; see the notes after them.", "structure": {"cell": {"a": 6.984, "b": 8.06, "c": 15.071, "alpha": 101.1, "beta": 88.68, "gamma": 107.06}, "sites": [["Ag", "2i", 0.1359, 0.4323, 0.0512], ["C", "2i", 0.0062, 0.5873, 0.2383], ["C", "2i", 0.0459, 0.7142, 0.7824], ["C", "2i", 0.0737, 0.407, 0.6768], ["C", "2i", 0.1265, 0.7209, 0.6981], ["C", "2i", 0.1427, 0.5641, 0.6433], ["C", "2i", 0.2236, 0.5654, 0.557], ["C", "2i", 0.2587, 0.0431, 0.4921], ["C", "2i", 0.2926, 0.5705, 0.4822], ["C", "2i", 0.279, 0.056, 0.3979], ["C", "2i", 0.3087, 0.2671, 0.8756], ["C", "2i", 0.366, 0.5761, 0.3994], ["C", "2i", 0.4009, 0.572, 0.9014], ["C", "2i", 0.3982, 0.2579, 0.7928], ["C", "2i", 0.4309, 0.5836, 0.3241], ["C", "2i", 0.494, 0.5759, 0.8197], ["C", "2i", 0.4891, 0.4154, 0.7622], ["P", "2i", 0.2551, 0.9471, 0.1023], ["O", "2i", 0.1845, 0.765, 0.0486], ["O", "2i", 0.1997, 0.9962, 0.1966], ["N", "2i", 0.0192, 0.4365, 0.1856], ["N", "2i", 0.2411, 0.0326, 0.5673], ["N", "2i", 0.3063, 0.4205, 0.9287], ["H", "2i", 0.0285, 0.8326, 0.8255], ["H", "2i", 0.0618, 0.7072, 0.2112], ["H", "2i", 0.0846, 0.2831, 0.6372], ["H", "2i", 0.1736, 0.8442, 0.6739], ["H", "2i", 0.1334, 0.039, 0.3668], ["H", "2i", 0.2349, 0.1481, 0.9008], ["H", "2i", 0.379, 0.1853, 0.3915], ["H", "2i", 0.3409, -0.0463, 0.3617], ["H", "2i", 0.3956, 0.6924, 0.9465], ["H", "2i", 0.3932, 0.1311, 0.7513], ["H", "2i", 0.4334, 0.2994, 0.2007], ["F", "2i", 0.2051, 0.0755, 0.0454], ["F", "2i", 0.4902, 1.0159, 0.0972]], "relaxed_in": "r²SCAN+rVV10", "starting_structure": "a measured one from the Crystallography Open Database"}, "values": {"gap_slope_with_pressure_meV_per_GPa": -56.8, "gap_slope_with_log_volume_eV": 0.64, "least_direct_gap_slope_with_log_volume_eV": 0.72, "hydrostatic_bulk_modulus_GPa": 11.3}, "ground_state": {"method": "r²SCAN+rVV10", "program": "dft", "energy_above_hull_meV_per_atom": 346, "band_gap_eV": 1.56, "magnetic_order": "none"}, "notes_on_the_results": {"notes": ["With 2% less and more volume (steps of 0.02 in ln V), and the shape and atoms relaxed, the pressure changes by +0.24 and −0.21 GPa, which is a bulk modulus of 11.3 GPa. Each 1% of volume changes a by 0.72%, b by 0.43% and c by −0.11%, and the angles too.", "The r²SCAN+rVV10 gap changes by −11 meV when squeezed and by +15 meV when stretched, so dE/d ln V is 0.64 eV and dE/dP is −56.8 meV per GPa.", "The least direct gap changes by −11 meV when squeezed and by +18 meV when stretched, so its dE/d ln V is 0.72 eV and its dE/dP is −63.7 meV per GPa. The two sides differ, so that slope is rough.", "A slope of under 1 eV in the volume is within the method's error, so even its sign is unsure.", "The remaining notes are on the crystal's structure and ground state.", "Its volume ends 6% smaller and its cell's a ends 7% shorter than in the measured structure from which it began. The calculation leaves out thermal and zero-point expansion."]}, "run_times": {"this_property": ["r²SCAN+rVV10 relaxation in a fixed cell, 11 runs (72 atoms, 60 k-points): from 68 s (1 step) to 8.4 min (10 steps) on 16 vCPUs (Intel Xeon), summing to 46 min.", "r²SCAN+rVV10 single point with band energies, 3 runs (72 atoms, 18 k-points): from 35 s to 73 s (both of those: bands at 48 k-points) on 16 vCPUs (Intel Xeon), summing to 2.6 min.", "Together these used 13 vCPU-hours."]}}